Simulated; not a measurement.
{"material": "amorphous HfAl₂O₅", "defect": "C in place of O", "method": "These results are calculated by density functional theory, in the hybrid HSE06 unless a key names another functional. The film is modelled by 6 periodic cells, with no surface, which were chosen from 8 for a low energy and a wide gap. First the learned potential PET-MAD-S 1.6 quenched them from the melt at about 70 K/ps, with springs to keep hot anions from pairing. r²SCAN then aged each by keeping whichever of over 100 local disturbances lowered it, and r²SCAN+rVV10 relaxed it to zero stress. Plain r²SCAN then relaxed its atoms once more. Each site is a random O atom of a cell. The film only relaxes about the defect, and isn't melted or annealed with it, so an impurity that was there during growth may be bonded otherwise. Our plane-wave PAW DFT code relaxed each charge at fixed volume and spin, first in r²SCAN (500 eV) from distorted starts and from the neighbouring charges' structures, and then in HSE06 (450 eV) from the best of those, at the k-point (¼, ¼, ¼), with Γ too for the band edges. Spin–orbit coupling and zero-point motion are left out. Charged cells have Kumagai and Oba's correction, and vertical levels that of Gake et al., both in our own code, with the film's dielectric constants from perturbation theory in r²SCAN, at Γ in one to three of its cells.", "known_error": "In our tests, mostly on vacancies, H and main-group guests in oxides and nitrides, a site's thermodynamic level in HSE06 moved by 0.05 eV in VASP at the same structures (root mean square), by 0.2 in a cell four times as large, and by 0.2 with 60% more starts, which moved a mean of six sites by 0.1. Most hardly moved, and a few by 1 eV or more. Those starts moved HSE06's vertical levels by 0.4 eV, and formation energies in both HSE06 and r²SCAN by 0.2, apart from two sites in Si₃N₄. Where we compared them, HSE06's gaps of such cells lay from about 1.5 eV under measured ones (SiO₂ and AlN) to about 1 over (Nb₂O₅), so whether a level near an edge is in a real film's gap isn't settled.", "check_against_measurements": "In HSE06, eleven vertical levels in amorphous oxides were 0.9 eV from measured absorption, photoemission and detrapping energies (root mean square), which misses our bar of 0.6, though an absorption also has the attraction that these leave out. The error in a change was 1.2 eV, against 2.1 for predicting none. HSE06's thermodynamic levels in two silicate glasses failed against redox potentials in melts: under 80% of pairs were in order, and changes were worse than predicting none. A melt compensates each charge and these cells don't, and the errors follow the defect's charge, by about 1 eV for each unit.", "definitions": "A level is the Fermi level at which two relaxed charges are equal in energy, whatever barrier lies between them. A vertical level keeps the atoms of its first charge, and has no attraction between electron and hole. Each method's edges are its own highest filled and lowest empty levels of the same cell with nothing added. They can be tail states, and they and the film's own traps can lie on the miscoordinated atoms that a fast quench leaves. U is the level at which a charge gains an electron less that at which it loses one. It is given only at sites where every carrier is on or beside the defect, so its mean needn't be the difference of the mean levels. A carrier counts as spread if under about half of it lies in a sphere of 15 atoms' volume. So small a cell can't hold a shallow, hydrogen-like state. A state with no unpaired electron is spin-restricted. Each method has its own state of each charge, which is the lowest that it found, except that one with a spread carrier has to be 0.7 eV lower to count, and one with a carrier trapped elsewhere 0.5 eV. Charges that weren't tried can be lower, as the film itself can trap further carriers. A bond is any contact within 0.45 Å of the covalent radii's sum that no third atom bridges at over 80°. Formation energies have the Fermi level at the method's own valence edge, and exchange atoms with graphite and O₂ molecules. They leave out what the glass itself gained, where undoing the defect shows a gain. An atom's spin or share is that in its Voronoi cell.", "charges_tried": ["+2", "+1", "0", "−1", "−2"], "site": "1 of 6", "place_angstrom": [8.42, 10.05, 3.61], "bonds_of_the_O_that_was_there_in_r2scan": "Al at 1.72, Al at 1.84, Al at 1.89 Å", "the_host_cells_atoms_by_number_of_bonds_in_r2scan": {"Al": {"4": 7, "5": 19, "6": 2}, "Hf": {"5": 1, "6": 4, "7": 8, "8": 1}, "O": {"2": 2, "3": 48, "4": 20}}, "structure_before_relaxing_made_from_the_r2scan_host": {"lattice_angstrom": [[10.701, 0.429, -0.087], [0.432, 10.55, 0.058], [-0.091, 0.06, 11.03]], "positions_angstrom": {"Al1": [8.18, 1.33, 3.96], "Al2": [1.84, 8.14, 5.42], "Al3": [6.03, 7.65, 1.26], "Al4": [7.5, 6.1, 3.25], "Al5": [4.05, 1.26, 1.24], "Al6": [1.04, 1.0, 4.58], "Al7": [5.02, 3.07, 10.17], "Al8": [5.67, 1.06, 7.17], "Al9": [3.54, 5.79, 11.49], "Al10": [9.41, 4.62, 0.32], "Al11": [4.93, 4.91, 3.36], "Al12": [7.87, 7.43, 9.69], "Al13": [9.04, 1.75, 6.68], "Al14": [6.92, 3.25, 7.72], "Al15": [5.75, 8.58, 8.24], "Al16": [3.57, 0.97, 8.9], "Al17": [7.53, 7.32, 6.59], "Al18": [1.52, 2.68, 6.97], "Al19": [4.56, 9.72, 5.93], "Al20": [3.55, 9.8, 3.42], "Al21": [8.38, 9.15, 2.15], "Al22": [6.75, 5.09, 10.49], "Al23": [5.56, 7.41, 4.66], "Al24": [1.27, 4.99, 5.55], "Al25": [7.17, 3.0, 2.05], "Al26": [10.53, 2.21, 2.16], "Al27": [9.54, 9.46, 4.95], "Al28": [5.02, 1.67, 4.08], "Hf29": [1.59, 10.29, 7.63], "Hf30": [3.28, 8.94, -0.15], "Hf31": [6.68, 10.73, 10.71], "Hf32": [8.6, 4.65, 5.59], "Hf33": [10.26, 10.85, 10.45], "Hf34": [10.01, 4.77, 8.39], "Hf35": [0.98, 8.99, 2.26], "Hf36": [10.34, 6.63, 2.71], "Hf37": [1.98, 3.88, 2.41], "Hf38": [4.54, 4.37, 6.23], "Hf39": [2.85, 7.07, 8.22], "Hf40": [10.35, 7.93, 7.48], "Hf41": [1.39, 2.87, 10.62], "Hf42": [0.49, 6.99, 10.68], "O43": [7.77, 4.12, 0.75], "O44": [2.21, -0.12, 9.38], "O45": [5.91, 6.91, 2.87], "O46": [2.28, 8.47, 3.8], "O47": [3.92, 5.57, 7.66], "O48": [8.78, 2.19, 2.43], "O49": [4.36, 7.45, 0.81], "O50": [1.09, 3.23, 8.57], "O51": [11.25, 6.41, 8.71], "O52": [6.91, 9.18, 9.52], "O53": [6.84, 9.27, 1.28], "O54": [7.34, 1.5, 7.35], "O55": [7.25, 6.62, 4.98], "O56": [9.96, 6.26, 0.68], "O57": [0.4, 1.39, 6.24], "O58": [4.9, 4.82, 10.82], "O59": [1.22, 8.4, 8.51], "O60": [2.63, 2.28, 1.32], "O61": [0.47, 9.01, 6.15], "O62": [5.11, 2.75, 7.21], "O63": [5.61, 2.14, 0.77], "O64": [2.95, 10.68, 4.95], "O65": [8.56, 2.8, 5.08], "O66": [6.7, 4.52, 6.45], "O67": [4.15, 0.7, 2.89], "O68": [4.6, 5.9, 4.83], "O69": [1.1, 2.42, 3.57], "O70": [1.18, 7.02, 1.69], "O71": [2.02, 4.62, 0.33], "O72": [3.07, 8.68, 6.64], "O73": [6.48, 3.74, 9.33], "O74": [4.26, 8.16, 9.1], "O75": [5.04, 10.22, 7.71], "O76": [9.79, 9.53, 1.17], "O77": [8.03, 0.95, 10.65], "O78": [5.19, 0.65, 5.5], "O79": [3.66, 5.06, 2.17], "O80": [6.91, 6.78, 0.01], "O81": [4.58, 10.53, 11.15], "O82": [8.78, 3.42, 7.53], "O83": [1.17, 5.21, 3.82], "O84": [10.11, 3.74, 10.13], "O85": [3.32, 2.5, 9.88], "O86": [9.06, 6.25, 7.04], "O87": [5.36, 1.34, 9.22], "O88": [10.69, 4.52, 6.23], "O89": [0.11, 0.19, 3.27], "O90": [10.96, 1.52, 0.46], "O91": [6.58, 1.87, 3.36], "O92": [1.4, 6.61, 6.29], "O93": [8.47, 5.59, 9.7], "O94": [8.94, 0.54, 5.42], "O95": [8.76, 8.59, 6.32], "O96": [2.52, 6.86, 10.29], "O97": [2.85, 9.69, 1.76], "O98": [2.57, 1.3, 7.43], "O99": [10.47, 8.35, 3.78], "O100": [6.9, 7.16, 8.23], "O101": [4.43, 3.36, 4.22], "O102": [6.62, 4.52, 2.99], "O103": [9.51, 8.24, 9.44], "O104": [2.5, 3.84, 6.05], "O105": [8.4, 7.4, 2.43], "O106": [5.84, 8.25, 6.37], "O107": [10.1, 0.73, 8.36], "O108": [1.08, 8.97, 11.05], "O109": [10.76, 3.94, 1.51], "O110": [9.09, 5.32, 3.73], "O111": [4.79, 8.92, 4.29], "C112": [8.42, 10.05, 3.61]}}, "gap_in_hse06_ev": 5.98, "gap_in_r2scan_ev": 4.72, "levels": [{"charges": "+2/+1", "above_valence_edge_in_hse06_ev": 3.29, "below_conduction_edge_in_hse06_ev": 2.69, "above_valence_edge_in_r2scan_ev": 2.4}, {"charges": "+1/0", "above_valence_edge_in_hse06_ev": 3.31, "below_conduction_edge_in_hse06_ev": 2.67, "above_valence_edge_in_r2scan_ev": 2.39}, {"charges": "0/−1", "above_valence_edge_in_hse06_ev": 3.37, "below_conduction_edge_in_hse06_ev": 2.61, "above_valence_edge_in_r2scan_ev": 2.54}, {"charges": "−1/−2", "above_valence_edge_in_hse06_ev": 5.21, "below_conduction_edge_in_hse06_ev": 0.77, "above_valence_edge_in_r2scan_ev": 4.32}], "vertical_levels": [{"from_charge": "+2", "to_charge": "+1", "above_valence_edge_in_hse06_ev": 5.22, "below_conduction_edge_in_hse06_ev": 0.76}, {"from_charge": "+1", "to_charge": "+2", "above_valence_edge_in_hse06_ev": 1.24, "below_conduction_edge_in_hse06_ev": 4.74}, {"from_charge": "+1", "to_charge": "0", "above_valence_edge_in_hse06_ev": 5.69, "below_conduction_edge_in_hse06_ev": 0.29}, {"from_charge": "0", "to_charge": "+1", "above_valence_edge_in_hse06_ev": 0.49, "below_conduction_edge_in_hse06_ev": 5.49}, {"from_charge": "0", "to_charge": "−1", "above_valence_edge_in_hse06_ev": 4.89, "below_conduction_edge_in_hse06_ev": 1.09}, {"from_charge": "−1", "to_charge": "0", "above_valence_edge_in_hse06_ev": 1.73, "below_conduction_edge_in_hse06_ev": 4.25}, {"from_charge": "−1", "to_charge": "−2", "above_valence_edge_in_hse06_ev": 6.24, "below_conduction_edge_in_hse06_ev": -0.26, "notes_on_hse06": ["Here it lies within the conduction band."]}, {"from_charge": "−2", "to_charge": "−1", "above_valence_edge_in_hse06_ev": 4.06, "below_conduction_edge_in_hse06_ev": 1.92}], "u_by_charge_in_hse06_ev": {"+1": 0.03, "0": 0.06, "−1": 1.83}, "gained_by_the_glass_itself_in_hse06_ev": 0.4, "gained_by_the_glass_itself_in_r2scan_ev": 0.42, "states_in_hse06": [{"charge": "+2", "unpaired_electrons": 0, "carriers": "on or beside the defect", "lowest_of_the_charges_tried_at_fermi_levels": "below 3.29 eV", "formation_energy_in_r2scan_ev": 4.67, "correction_included_in_hse06_ev": 0.36, "bonds_of_the_added_C": "O at 1.29, Al at 1.92, Al at 1.99 Å", "new_bonds_between_anions": ["O94–C112 at 1.29 Å"], "other_minima": [{"uncorrected_energy_over_this_in_hse06_ev": 0.03, "unpaired_electrons": 2}], "unpaired_electrons_tried_in_either_method": [0, 2], "starts": {"HSE06": 2, "r²SCAN": 25}, "largest_force_ev_per_angstrom": 0.038, "relaxed_positions_of_atoms_that_moved_over_0.15_angstrom": {"Al1": [8.05, 1.66, 3.78], "Al4": [7.34, 6.2, 3.47], "Al7": [5.04, 3.28, 10.24], "Al11": [4.82, 5.02, 3.21], "Al13": [9.1, 1.55, 7.04], "Al15": [5.77, 8.44, 8.09], "Al16": [3.54, 1.0, 9.15], "Al17": [7.72, 6.59, 6.66], "Al18": [1.8, 2.57, 6.94], "Al19": [4.28, 10.16, 5.87], "Al23": [5.26, 7.34, 4.91], "Al24": [1.57, 4.97, 5.55], "Al25": [7.01, 3.19, 1.94], "Al26": [10.45, 2.38, 2.2], "Al27": [9.55, 8.81, 5.16], "Al28": [4.81, 1.83, 3.9], "Hf29": [1.63, 10.29, 7.78], "Hf31": [6.66, 10.59, 10.52], "Hf32": [9.09, 4.24, 5.59], "Hf34": [10.21, 4.63, 8.45], "Hf36": [10.3, 6.39, 2.65], "Hf37": [2.17, 3.88, 2.45], "Hf38": [4.64, 4.75, 6.65], "Hf39": [3.1, 7.18, 8.11], "Hf40": [10.46, 7.77, 7.65], "O44": [1.98, 0.17, 9.58], "O45": [5.75, 6.98, 2.94], "O47": [3.7, 5.32, 8.24], "O48": [8.69, 2.5, 2.41], "O49": [4.44, 7.56, 0.71], "O50": [1.18, 2.94, 8.56], "O51": [11.29, 6.29, 8.81], "O52": [6.98, 9.05, 9.4], "O55": [6.99, 6.94, 5.09], "O57": [0.59, 1.21, 6.29], "O58": [4.98, 4.94, 10.86], "O61": [0.29, 8.92, 6.18], "O62": [5.37, 2.98, 7.08], "O64": [2.99, 10.85, 4.68], "O65": [8.88, 2.22, 5.25], "O66": [7.18, 4.71, 6.47], "O67": [4.34, 0.56, 2.74], "O68": [4.49, 5.69, 4.81], "O72": [2.88, 9.06, 6.62], "O74": [4.25, 8.53, 9.08], "O75": [5.6, 9.85, 7.08], "O78": [4.89, 1.08, 5.45], "O79": [3.54, 5.39, 2.1], "O81": [4.54, 10.67, 10.99], "O82": [8.95, 3.26, 7.59], "O84": [10.23, 3.76, 10.22], "O85": [3.45, 2.6, 9.89], "O86": [9.39, 5.9, 6.95], "O87": [5.3, 1.06, 8.91], "O88": [11.06, 4.29, 6.21], "O89": [-0.09, 0.19, 3.32], "O90": [10.85, 1.61, 0.57], "O91": [6.44, 2.21, 3.4], "O92": [1.65, 6.61, 6.32], "O94": [7.88, -0.57, 4.8], "O95": [8.8, 8.13, 6.56], "O98": [2.87, 1.11, 7.43], "O99": [10.37, 8.19, 3.76], "O100": [6.93, 7.03, 8.15], "O101": [3.98, 3.34, 3.46], "O102": [6.53, 4.66, 2.91], "O104": [2.82, 3.84, 6.13], "O106": [4.79, 7.2, 6.78], "O107": [9.98, 0.62, 8.34], "O109": [10.64, 4.2, 1.71], "O110": [8.95, 5.37, 3.99], "O111": [4.73, 8.97, 4.56], "C112": [8.3, 10.31, 3.61]}}, {"charge": "+1", "unpaired_electrons": 1, "carriers": "on or beside the defect", "lowest_of_the_charges_tried_at_fermi_levels": "above 3.29 eV and below 3.31 eV", "formation_energy_in_r2scan_ev": 7.07, "correction_included_in_hse06_ev": 0.08, "bonds_of_the_added_C": "O at 1.43, Al at 1.88, Al at 1.91, Al at 1.93 Å", "new_bonds_between_anions": ["O94–C112 at 1.43 Å"], "atoms_with_most_spin": [{"atom": "C112", "spin": 0.61}, {"atom": "O94", "spin": 0.22, "from_the_added_atom_angstrom": 1.4, "bonds": "C at 1.43, Al at 1.89, Al at 1.89 Å"}], "other_minima": [{"uncorrected_energy_over_this_in_hse06_ev": 1.07, "unpaired_electrons": 3}], "unpaired_electrons_tried_in_either_method": [1, 3], "starts": {"HSE06": 3, "r²SCAN": 33}, "largest_force_ev_per_angstrom": 0.01, "relaxed_positions_of_atoms_that_moved_over_0.15_angstrom": {"Al2": [1.54, 8.16, 5.3], "Al4": [7.4, 6.29, 3.48], "Al11": [4.89, 5.08, 3.18], "Al13": [9.01, 1.59, 7.06], "Al15": [5.73, 8.47, 8.12], "Al16": [3.51, 0.95, 9.14], "Al17": [7.69, 6.67, 6.63], "Al18": [1.83, 2.56, 6.95], "Al19": [4.26, 10.16, 5.85], "Al23": [5.21, 7.36, 4.97], "Al24": [1.51, 4.97, 5.55], "Al25": [7.26, 3.26, 2.2], "Al26": [10.53, 2.4, 2.24], "Al27": [9.46, 9.04, 5.04], "Al28": [4.88, 1.79, 3.86], "Hf31": [6.63, 10.67, 10.57], "Hf32": [9.03, 4.27, 5.61], "Hf34": [10.2, 4.66, 8.44], "Hf36": [10.38, 6.41, 2.68], "Hf37": [2.26, 3.88, 2.44], "Hf38": [4.6, 4.78, 6.63], "Hf39": [3.0, 7.21, 8.02], "O44": [1.9, 0.17, 9.53], "O47": [3.63, 5.36, 8.19], "O48": [8.81, 2.46, 2.62], "O49": [4.42, 7.56, 0.65], "O50": [1.16, 2.97, 8.53], "O55": [6.93, 6.96, 5.07], "O57": [0.69, 1.26, 6.24], "O61": [0.21, 9.05, 6.21], "O62": [5.31, 3.02, 7.12], "O63": [5.55, 2.04, 0.57], "O64": [3.06, 10.87, 4.64], "O65": [8.93, 2.28, 5.32], "O66": [7.11, 4.75, 6.49], "O67": [4.38, 0.53, 2.71], "O68": [4.47, 5.71, 4.78], "O72": [2.78, 9.03, 6.52], "O74": [4.15, 8.55, 9.02], "O75": [5.55, 9.86, 7.08], "O76": [9.76, 9.65, 1.26], "O77": [7.97, 0.9, 10.52], "O78": [4.89, 1.1, 5.44], "O79": [3.58, 5.42, 2.09], "O81": [4.47, 10.61, 10.92], "O82": [8.9, 3.31, 7.63], "O84": [10.26, 3.82, 10.23], "O86": [9.31, 5.96, 6.99], "O87": [5.27, 1.06, 8.92], "O88": [10.99, 4.35, 6.21], "O90": [10.84, 1.65, 0.56], "O91": [6.55, 2.12, 3.42], "O94": [7.85, -0.03, 5.08], "O95": [8.75, 8.19, 6.41], "O98": [2.89, 1.08, 7.41], "O99": [10.68, 8.12, 4.01], "O101": [4.09, 3.34, 3.39], "O102": [6.63, 4.66, 3.08], "O104": [2.79, 3.85, 6.1], "O106": [4.75, 7.2, 6.78], "O107": [9.95, 0.68, 8.31], "O109": [10.63, 4.23, 1.73], "O110": [9.0, 5.43, 4.02], "O111": [4.77, 8.98, 4.54], "C112": [8.46, 10.1, 3.78]}}, {"charge": "0", "unpaired_electrons": 2, "carriers": "on or beside the defect", "lowest_of_the_charges_tried_at_fermi_levels": "above 3.31 eV and below 3.37 eV", "formation_energy_in_r2scan_ev": 9.46, "bonds_of_the_added_C": "Al at 1.89, Al at 2.01, Al at 2.06 Å", "atoms_with_most_spin": [{"atom": "C112", "spin": 1.54}, {"atom": "Al27", "spin": 0.1, "from_the_added_atom_angstrom": 2.1, "bonds": "O at 1.80, O at 1.81, O at 1.85, O at 1.93, C at 2.06 Å"}], "unpaired_electrons_tried_in_either_method": [0, 2], "starts": {"HSE06": 1, "r²SCAN": 34}, "largest_force_ev_per_angstrom": 0.01, "relaxed_positions_of_atoms_that_moved_over_0.15_angstrom": {"Al1": [8.1, 1.49, 4.14], "Al4": [7.37, 6.27, 3.38], "Al7": [4.94, 3.25, 10.26], "Al8": [5.52, 1.13, 7.12], "Al11": [4.86, 4.82, 3.14], "Al13": [8.92, 1.5, 7.14], "Al15": [5.86, 8.77, 8.37], "Al16": [3.5, 0.93, 9.24], "Al17": [7.74, 7.29, 6.59], "Al18": [2.01, 2.55, 7.05], "Al19": [4.38, 10.07, 5.79], "Al20": [3.65, 9.66, 3.33], "Al23": [5.22, 7.21, 4.8], "Al25": [7.42, 3.21, 2.28], "Al27": [9.64, 9.65, 5.09], "Al28": [4.94, 1.69, 3.78], "Hf37": [2.14, 3.86, 2.43], "Hf38": [4.65, 4.8, 6.62], "Hf39": [3.14, 7.18, 8.02], "O44": [1.9, 0.13, 9.53], "O47": [3.73, 5.33, 8.27], "O48": [8.92, 2.35, 2.71], "O50": [1.16, 3.07, 8.5], "O52": [7.03, 9.16, 9.63], "O54": [7.22, 1.48, 7.44], "O55": [7.01, 6.91, 5.07], "O57": [0.86, 1.37, 6.28], "O58": [4.98, 4.89, 10.95], "O59": [1.39, 8.37, 8.48], "O62": [5.18, 2.93, 7.2], "O63": [5.45, 2.02, 0.53], "O64": [3.08, 10.75, 4.67], "O65": [7.93, 2.96, 5.07], "O66": [6.81, 4.81, 6.74], "O67": [4.31, 0.45, 2.68], "O68": [4.57, 5.53, 4.7], "O72": [2.98, 9.05, 6.59], "O74": [4.25, 8.54, 9.06], "O75": [5.66, 9.84, 7.04], "O78": [4.96, 1.04, 5.39], "O79": [3.56, 5.32, 2.1], "O81": [4.41, 10.59, 10.95], "O87": [5.24, 0.92, 8.95], "O91": [6.56, 1.94, 3.16], "O92": [1.56, 6.63, 6.28], "O94": [9.15, 0.83, 5.54], "O98": [3.0, 1.08, 7.49], "O100": [6.9, 7.37, 8.09], "O101": [4.06, 3.2, 3.34], "O104": [2.68, 3.9, 6.11], "O106": [4.61, 7.02, 6.57], "O107": [9.98, 0.63, 8.33], "O110": [8.97, 5.5, 3.9], "O111": [4.79, 8.88, 4.49], "C112": [8.18, 10.12, 3.72]}}, {"charge": "−1", "unpaired_electrons": 1, "carriers": "on or beside the defect", "lowest_of_the_charges_tried_at_fermi_levels": "above 3.37 eV and below 5.21 eV", "formation_energy_in_r2scan_ev": 11.99, "correction_included_in_hse06_ev": 0.17, "bonds_of_the_added_C": "Al at 1.85, Al at 1.88, Al at 1.93 Å", "atoms_with_most_spin": [{"atom": "C112", "spin": 0.8}], "unpaired_electrons_tried_in_either_method": [1], "starts": {"HSE06": 1, "r²SCAN": 25}, "largest_force_ev_per_angstrom": 0.043, "relaxed_positions_of_atoms_that_moved_over_0.15_angstrom": {"Al1": [8.03, 1.48, 4.09], "Al2": [1.5, 8.11, 5.21], "Al4": [7.41, 6.37, 3.39], "Al5": [3.97, 1.18, 1.14], "Al7": [4.93, 3.24, 10.21], "Al8": [5.49, 1.16, 7.12], "Al11": [4.86, 4.81, 3.16], "Al13": [8.88, 1.54, 7.24], "Al15": [5.82, 8.76, 8.37], "Al16": [3.49, 0.92, 9.22], "Al17": [7.65, 7.15, 6.69], "Al18": [2.03, 2.53, 7.02], "Al19": [4.32, 10.1, 5.81], "Al20": [3.69, 9.69, 3.33], "Al23": [5.24, 7.29, 4.77], "Al25": [7.45, 3.31, 2.32], "Al27": [9.32, 9.74, 5.38], "Al28": [4.94, 1.71, 3.77], "Hf34": [10.13, 4.7, 8.29], "Hf37": [2.16, 3.86, 2.4], "Hf38": [4.63, 4.85, 6.59], "Hf39": [3.08, 7.25, 7.91], "O44": [1.89, 0.12, 9.49], "O45": [5.84, 7.12, 2.9], "O47": [3.65, 5.39, 8.19], "O48": [8.93, 2.41, 2.72], "O49": [4.42, 7.56, 0.67], "O50": [1.15, 3.05, 8.46], "O54": [7.18, 1.52, 7.49], "O55": [7.02, 6.92, 5.09], "O57": [0.88, 1.35, 6.24], "O60": [2.55, 2.17, 1.23], "O61": [0.3, 8.99, 6.23], "O62": [5.16, 2.99, 7.19], "O63": [5.42, 2.02, 0.49], "O64": [3.12, 10.84, 4.62], "O65": [7.84, 2.98, 5.03], "O66": [6.81, 4.88, 6.74], "O67": [4.35, 0.47, 2.65], "O68": [4.57, 5.59, 4.67], "O72": [2.83, 9.05, 6.51], "O74": [4.2, 8.57, 9.01], "O75": [5.6, 9.87, 7.07], "O78": [4.97, 1.07, 5.39], "O79": [3.61, 5.32, 2.07], "O81": [4.41, 10.58, 10.92], "O87": [5.23, 0.99, 8.96], "O91": [6.5, 2.07, 3.11], "O94": [9.11, 0.92, 5.66], "O95": [8.66, 8.65, 6.66], "O98": [3.01, 1.06, 7.46], "O99": [10.75, 8.23, 3.86], "O100": [6.81, 7.29, 8.19], "O101": [4.03, 3.21, 3.37], "O102": [6.62, 4.75, 2.97], "O104": [2.68, 3.89, 6.09], "O106": [4.64, 7.08, 6.56], "O107": [9.96, 0.66, 8.38], "O110": [8.98, 5.48, 3.87], "O111": [4.83, 8.96, 4.51], "C112": [8.29, 10.13, 3.85]}}, {"charge": "−2", "unpaired_electrons": 0, "lowest_of_the_charges_tried_at_fermi_levels": "above 5.21 eV", "formation_energy_in_r2scan_ev": 16.31, "correction_included_in_hse06_ev": 0.65, "bonds_of_the_added_C": "Al at 1.81, Al at 1.83, Al at 1.88 Å", "unpaired_electrons_tried_in_either_method": [0], "starts": {"HSE06": 1, "r²SCAN": 9}, "largest_force_ev_per_angstrom": 0.021, "relaxed_positions_of_atoms_that_moved_over_0.15_angstrom": {"Al1": [8.04, 1.4, 4.04], "Al2": [1.47, 8.07, 5.18], "Al4": [7.44, 6.4, 3.4], "Al5": [3.96, 1.17, 1.15], "Al7": [4.92, 3.23, 10.22], "Al8": [5.47, 1.13, 7.12], "Al11": [4.89, 4.76, 3.16], "Al13": [8.89, 1.54, 7.25], "Al15": [5.83, 8.77, 8.38], "Al16": [3.5, 0.9, 9.23], "Al17": [7.69, 7.27, 6.68], "Al18": [2.06, 2.52, 7.04], "Al19": [4.32, 10.08, 5.81], "Al20": [3.67, 9.67, 3.34], "Al21": [8.3, 9.3, 2.37], "Al23": [5.25, 7.27, 4.77], "Al25": [7.5, 3.34, 2.35], "Al27": [9.28, 9.81, 5.35], "Al28": [4.99, 1.66, 3.77], "Hf34": [10.12, 4.71, 8.27], "Hf37": [2.19, 3.85, 2.41], "Hf38": [4.61, 4.82, 6.6], "Hf39": [3.1, 7.25, 7.91], "O44": [1.9, 0.09, 9.49], "O45": [5.87, 7.14, 2.91], "O47": [3.65, 5.39, 8.2], "O48": [8.96, 2.4, 2.68], "O49": [4.43, 7.55, 0.69], "O50": [1.16, 3.06, 8.46], "O52": [7.0, 9.16, 9.64], "O54": [7.17, 1.51, 7.47], "O55": [7.03, 6.88, 5.12], "O57": [0.93, 1.37, 6.25], "O60": [2.54, 2.15, 1.23], "O61": [0.32, 8.98, 6.21], "O62": [5.12, 2.96, 7.25], "O63": [5.4, 2.0, 0.48], "O64": [3.1, 10.8, 4.63], "O65": [7.89, 2.97, 4.95], "O66": [6.76, 4.8, 6.73], "O67": [4.34, 0.44, 2.66], "O68": [4.59, 5.56, 4.67], "O72": [2.85, 9.04, 6.54], "O74": [4.21, 8.55, 9.03], "O75": [5.6, 9.84, 7.06], "O76": [9.76, 9.65, 1.28], "O78": [4.91, 1.09, 5.41], "O79": [3.64, 5.31, 2.09], "O81": [4.41, 10.56, 10.94], "O87": [5.23, 0.92, 8.96], "O89": [0.26, 0.21, 3.23], "O91": [6.51, 2.1, 3.05], "O94": [9.21, 0.96, 5.68], "O95": [8.7, 8.72, 6.72], "O98": [3.02, 1.04, 7.48], "O99": [10.78, 8.17, 3.85], "O100": [6.82, 7.3, 8.17], "O101": [4.05, 3.18, 3.36], "O102": [6.64, 4.77, 2.99], "O104": [2.67, 3.89, 6.09], "O106": [4.62, 7.05, 6.55], "O107": [9.97, 0.66, 8.4], "O110": [8.99, 5.48, 3.87], "O111": [4.8, 8.93, 4.52], "C112": [8.12, 10.12, 3.97]}}]}